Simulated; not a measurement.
{"formula": "BaCuSi2P3", "space_group": "P2_1/m", "property": "point defect", "of": {"defect": "O on P's site", "site": ["P", "4f", 0.3785, 0.5539, 0.2467]}, "method": {"name": "r²SCAN supercell at one k-point, searched from several starting structures in PBEsol, corrected for its size, and set against HSE06's band edges", "program": "VASP 6.6.1, with our DFT code for the band edges and the permittivity, and pydefect 0.10.1 for the correction", "known_error": "Twenty donors' levels were 0.15 eV from measured ones on average, but the seven deeper than 0.1 eV were 0.4 off and the worst 1.4; formation energies were 0.5 eV off for Schottky and Frenkel pairs, nearly all in halides, and a like calculation of neutral oxygen vacancies was 0.8 eV off."}, "notes": ["Charges from +1 to −1 were calculated, in a supercell of 56 atoms whose images lie 9.5 Å apart. There, at one mean-value k-point, away from Γ, VASP relaxed twelve defect structures with PBEsol, and then, with r²SCAN, the best at each charge that the defect held. A relaxation stops, often at its first step in the second functional, once it is predicted to gain under 4 meV more in the first or 8 meV in the second, and that gain is counted. One that runs out of steps may have up to 50 meV left. The size correction (after Kumagai and Oba) uses a static permittivity of 13.0 to 17.2 by axis. Of two sites it is on the one that is lowest at a charge of +1, by 0.25 eV in PBEsol. Its other charges were started only there, and on another site its levels may differ.", "O₂ is taken as no richer than at 1000 K and 1 bar, and all else is at 0 K.", "Only the nearest neighbours are listed, so longer bonds may be left out."], "values": {"host_band_gap_eV": 1.14, "stable_charges": [1, -1], "transition_levels": [{"charges": "+1/-1", "above_valence_band_eV": 0.74, "below_conduction_band_eV": 0.4}], "formation_energy_with_fermi_level_at_valence_band_top_eV": {"+1": 1.4, "0": 2.49, "-1": 2.88}, "formation_energy_with_fermi_level_in_mid_gap_eV": 1.97, "growth_for_these_energies": {"favours_the_defect": "most", "chemical_potentials_from_elements_at_0_K_eV": {"O": -4.57, "P": -0.5}, "in_equilibrium_with": ["the phases into which the crystal would decompose, in its place", "solid Cu₄Si from our own calculations", "solid BaSiP₂ from Alexandria", "solid CuSi₂P₃ from Alexandria", "solid BaSi₂O₅ from the Materials Project", "solid Ba₃Si₄P₆ from the Materials Project"]}, "capture_of_a_carrier": {"charge_before": 0, "captures": "electron", "zero_phonon_line_eV": 0.74, "relaxation_energy_eV": 0.21, "mean_phonon_energy_meV": 35, "huang_rhys_factor": 5.8, "classical_barrier_to_nonradiative_capture_eV": 0.35, "emission_peak_if_radiative_eV": 0.53, "emission_width_at_300_K_eV": 0.26}}, "structure": {"cell": {"a": 4.56, "b": 10.198, "c": 6.97, "beta": 109.24}, "sites": [["Ba", "2e", 0.2207, 0.25, 0.0088], ["Cu", "2e", 0.4138, 0.25, 0.5973], ["Si", "4f", 0.231, 0.559, 0.5274], ["P", "2e", 0.9147, 0.25, 0.3685], ["P", "4f", 0.3785, 0.5539, 0.2467]], "relaxed_in": "r²SCAN", "starting_structure": "a calculated one from the Open Quantum Materials Database"}, "ground_state": {"method": "r²SCAN", "program": "our DFT code", "energy_above_hull_meV_per_atom": 8, "magnetic_order": "none"}, "notes_on_the_results": {"notes": ["Aligned by the mean electrostatic potential, HSE06's valence-band top lies 0.28 eV below r²SCAN's, and its conduction-band bottom 0.07 eV above r²SCAN's, whose gap is 0.78 eV with the supercell's settings. Unless it is said below, a deep level stays put while those edges move, so its depth changes by that edge's shift.", "The level (+1/−1) takes more than one electron at once (negative U), and there the charge 0 lies 0.34 eV higher.", "At a charge of +1, it has 2 Si at 1.74 Å and 1 Cu at 2.40 Å, where P had 2 Si at 2.27 Å and 1 Cu at 2.32 Å, and lies 0.7 Å off the site. At a charge of −1, it has 1 Si at 1.63 Å, where P had 2 Si at 2.27 Å and 1 Cu at 2.32 Å (of which 1 Cu is now 3.18 Å away and 1 Si is now 3.14 Å away), and lies 1.2 Å off the site.", "These energies put the crystal 9 meV per atom above its competing phases of other formulas, which is within the functional's error, so it is taken as level with them, which narrows the chemical potentials' range or fixes them.", "At a charge of 0 the defect can capture an electron from the conduction-band bottom, which frees 0.74 eV. The atoms then move, by 2.2 amu^½ Å in mass-weighted distance, and give 0.21 eV to phonons, so the emission peaks at 0.53 eV. Of that relaxation, 0.07 eV is the correction for the cell's size, mostly for the ions' polarisation beyond it. The motion and its forces are only those within the cell. By the forces that set off that motion, the phonons' mean energy is 35 meV, and so the Huang–Rhys factor is 5.8. That makes the band 0.20 eV wide at half its height in the cold, and 0.26 eV at 300 K. The two states' parabolas cross 0.35 eV up, which is the classical barrier to capture without light. Any error in HSE06's gap passes into these energies. This capture is at the level (0/−1), 0.40 eV above the valence-band top and 0.74 eV below the conduction-band bottom. That isn't among the levels above, since the state at a charge of 0 misses being stable by 0.34 eV where it comes nearest. In that state, with one unpaired electron and 34% of the atoms' spin on one Si and one Cu, it has 1 Si at 1.63 Å, where P had 2 Si at 2.27 Å and 1 Cu at 2.32 Å (of which 1 Cu is now 3.17 Å away and 1 Si is now 3.15 Å away), and lies 1.1 Å off the site. Stiff modes rule the phonons' mean energy, so the Huang–Rhys factor is a lower bound. In our tests in GaN, this method's emission peaks were 0.15 to 0.9 eV too low.", "The remaining notes are on the crystal's structure and ground state.", "At its size, the gap in r²SCAN is typically 20 to 40% too narrow, by our tests, and can be under half the real one."]}, "run_times": {"this_property": ["Our DFT code, r²SCAN single point (14 atoms, 40 k-points): 11 s on 4 vCPUs (AMD EPYC).", "Our DFT code, HSE06 single point with band energies (14 atoms, 48 k-points, bands at 2 k-points): 2.7 min on 16 vCPUs (AMD EPYC).", "Our DFT code, r²SCAN single point with band energies (14 atoms, 81 k-points, bands at 4 k-points): 10 s on 4 vCPUs (AMD EPYC).", "Our DFT code, r²SCAN DFPT Γ-point phonons, permittivity and Born charges with their ground state (14 atoms, 90 k-points, further k-points of its own for the field's response): 2.5 min on 16 vCPUs (AMD EPYC).", "pydefect, finite-size charge corrections, 13 runs: 2 to 3 s each on 4 vCPUs, summing to 28 s.", "Its runs, timed or not, include those on the perfect crystal, and any on an element, but not those behind its hull of competing phases."]}}